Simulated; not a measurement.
{"formula": "Sc2Se3", "space_group": "Fddd", "property": "Seebeck coefficient against doping and temperature", "of": {"carriers": "holes"}, "method": {"name": "Boltzmann equation at a constant relaxation time, on r²SCAN's bands with spin–orbit coupling", "program": "The DFT code and BoltzTraP2 26.3.1", "known_error": "In our tests on 18 doped crystals with gaps under 1 eV in r²SCAN, it missed 76 measured coefficients by 24 μV/K in the median, and nine in ten by under 100. Our checks add no k-points between the lines that a note describes, so a value can occasionally be off by several times what they show, above all where many bands cross near an edge, as in a supercell."}, "notes": ["Each mass is that of one parabolic band with as many holes and the same conductivity or Seebeck coefficient. Those are of the holes alone, and count the undoped crystal's own among them.", "The values without an axis are for grains of all orientations side by side.", "While one sign of carrier conducts, the coefficient depends on how the relaxation time changes with energy, and not on its length. The second set of values has scattering in proportion to the density of states, which in doped crystals missed measurements by more, nearly always falling short, and sometimes had the wrong sign.", "The highest power factor is sought among the dopings of 10¹⁷ to 10²¹ per cm³ that give the coefficient the carriers' own sign, and leave the Fermi level within 0.5 eV of the gap.", "Doping only moves the Fermi level in the static crystal's bands, which is crude at 10²¹ per cm³. Phonon drag and polarons are left out, and whether the crystal can be so doped or so heated isn't calculated."], "caution": "Some of these results are doubtful; see the notes after them.", "values": {"net_doping_per_cm3": [1e+18, 1e+19, 1e+20, 1e+21], "seebeck_coefficient_microvolt_per_K": {"300 K": [446, 253, 93, 23], "600 K": [539, 343, 161, 49], "900 K": [320, 394, 211, 76]}, "seebeck_coefficient_with_scattering_by_density_of_states_microvolt_per_K": {"300 K": [395, 204, 56, -3], "600 K": [482, 286, 108, 0], "900 K": [396, 334, 148, 10]}, "seebeck_coefficient_by_axis_microvolt_per_K": {"a": {"300 K": [446, 253, 93, 27], "600 K": [539, 344, 162, 54], "900 K": [294, 396, 214, 81]}, "b": {"300 K": [446, 252, 93, 27], "600 K": [539, 343, 162, 56], "900 K": [320, 396, 214, 84]}, "c": {"300 K": [447, 253, 93, 15], "600 K": [538, 342, 160, 37], "900 K": [344, 391, 206, 61]}}, "conductivity_over_relaxation_time_1e18_per_ohm_m_s": {"300 K": [0.058, 0.58, 5.3, 33], "600 K": [0.053, 0.52, 4.9, 32], "900 K": [0.075, 0.47, 4.4, 30]}, "conductivity_over_relaxation_time_by_axis_1e18_per_ohm_m_s": {"a": {"300 K": [0.056, 0.56, 5.1, 33], "600 K": [0.051, 0.51, 4.8, 32], "900 K": [0.075, 0.46, 4.3, 31]}, "b": {"300 K": [0.059, 0.59, 5.4, 35], "600 K": [0.054, 0.53, 5.0, 34], "900 K": [0.076, 0.48, 4.5, 33]}, "c": {"300 K": [0.059, 0.59, 5.4, 31], "600 K": [0.053, 0.53, 5.0, 30], "900 K": [0.073, 0.47, 4.4, 28]}}, "undoped_seebeck_coefficient_microvolt_per_K": {"600 K": -49, "900 K": -51}, "undoped_seebeck_coefficient_with_scattering_by_density_of_states_microvolt_per_K": {"600 K": 293, "900 K": 184}, "undoped_seebeck_coefficient_by_axis_microvolt_per_K": {"a": {"600 K": -92, "900 K": -93}, "b": {"600 K": -62, "900 K": -50}, "c": {"600 K": 11, "900 K": -5}}, "undoped_conductivity_over_relaxation_time_1e18_per_ohm_m_s": {"600 K": 0.0022, "900 K": 0.059}, "undoped_conductivity_over_relaxation_time_by_axis_1e18_per_ohm_m_s": {"a": {"600 K": 0.0022, "900 K": 0.061}, "b": {"600 K": 0.0023, "900 K": 0.06}, "c": {"600 K": 0.0021, "900 K": 0.055}}, "undoped_carriers_of_each_sign_per_cm3": {"600 K": 2.1e+16, "900 K": 6.1e+17}, "fermi_level_below_the_valence_band_top_eV": {"300 K": [-0.07, 0.0, 0.1, 0.39], "600 K": [-0.2, -0.07, 0.08, 0.38], "900 K": [-0.33, -0.17, 0.03, 0.36]}, "conductivity_mass_in_electron_masses": {"300 K": [0.48, 0.49, 0.53, 0.85], "600 K": [0.53, 0.54, 0.57, 0.88], "900 K": [0.6, 0.6, 0.64, 0.93]}, "seebeck_mass_in_electron_masses": {"300 K": [0.69, 0.7, 0.71, 0.77], "600 K": [0.72, 0.72, 0.73, 0.83], "900 K": [0.74, 0.75, 0.76, 0.88]}, "highest_power_factor_over_relaxation_time_1e10_W_per_m_K2_s": {"300 K": 5.0, "600 K": 13, "900 K": 22}, "doping_at_that_power_factor_per_cm3": {"300 K": 5e+19, "600 K": 1e+20, "900 K": 2e+20}, "seebeck_coefficient_at_that_power_factor_microvolt_per_K": {"300 K": 138, "600 K": 141, "900 K": 149}, "gap_of_these_bands_eV": 0.83}, "structure": {"origin_choice": 2, "cell": {"a": 7.724, "b": 10.88, "c": 23.077}, "sites": [["Sc", "16g", 0.125, 0.125, 0.042], ["Sc", "16g", 0.125, 0.125, 0.3762], ["Se", "16e", 0.3704, 0.125, 0.125], ["Se", "32h", 0.1198, 0.3722, 0.2066]], "relaxed_in": "r²SCAN", "starting_structure": "a calculated one from the Materials Project"}, "ground_state": {"method": "r²SCAN", "program": "dft", "energy_above_hull_meV_per_atom": 0, "magnetic_order": "none"}, "notes_on_the_results": {"notes": ["The undoped crystal's own electrons and holes change the coefficient by 10 μV/K or more up to 10¹⁸ per cm³ at 900 K, and the second set's often at heavier doping and lower temperature too. Those values hang on the gap, and on giving electrons and holes the same relaxation time. r²SCAN usually makes a gap too narrow. HSE06 gives these bands a gap of 1.30 eV.", "The bands have a gap of 0.83 eV, against a gap of 0.98 eV without spin–orbit coupling.", "Within 0.3 eV of their top, the valence bands have maxima at Γ (one valley, shared by 2 bands).", "The sums count the calculated bands' states within 1.2 eV of the band edges, with BoltzTraP2's limit on the Fermi function's argument (fd._FD_XMAX) set to 60. For the second set, our script finds the mean squared velocity at each energy in bins of 0.005 meV, on up to eight randomly shifted k-meshes.", "BoltzTraP2 interpolated the bands from 819 k-points that symmetry leaves distinct, and misses further points near the edges by about 1 meV. The crystal's lattice planes lie up to 11.5 Å apart, so each k-point near a band edge was put on a line of 16 across the zone, at right angles to those planes. As a check, the sums were repeated with lines of half as many, and with a Fourier series that is smoother from one line to the next, each time with other random shifts. That changes the given tables of Seebeck coefficients and conductivities by 2% or less, with a coefficient's size taken as at least 86 μV/K and at most 500.", "The undoped values hang on the gap, and the coefficient above all on the assumption that electrons and holes have the same relaxation time. At 600 and 900 K the two sets disagree even in its sign, so the bands alone don't settle it. At 600 K they hold only for a perfect crystal, since a real one's defects can outnumber so few carriers. At 300 K so few carriers cross the gap that they aren't given.", "The remaining notes are on the crystal's structure and ground state.", "At its size, the gap in r²SCAN is typically 20 to 40% too narrow, by our tests, and can be under half the real one."]}, "run_times": {"this_property": ["r²SCAN+SOC single point with band energies, 8 runs (20 atoms, 48 k-points): from 38 s (bands at 26 k-points) to 6.7 min (bands at 121 k-points) on 16 vCPUs, summing to 29 min.", "BoltzTraP2, band interpolation and Boltzmann transport, 3 runs (20 atoms, 11 bands): from 8 s (431 irreducible k-points) to 11 s (819 irreducible k-points) on 4 vCPUs (AMD EPYC), summing to 30 s.", "BoltzTraP2, band interpolation and search for valleys (20 atoms, 11 bands, 220 irreducible k-points): 2 s on 4 vCPUs (AMD EPYC).", "Together these used 7.7 vCPU-hours."]}}